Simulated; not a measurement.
{"formula": "LaPtSn2", "space_group": "Cmcm", "property": "optical response and colour of a metal", "method": {"name": "r²SCAN", "program": "dft", "known_error": "In our tests on 21 metals, its reflectance near 633 nm missed the measured one by 4 percentage points in the median, but by 19 to 28 in copper, TiN and AuAl₂, and in an earlier test by 38 in VN."}, "notes": ["The spectrum is that of independent particles, without local fields or spin–orbit coupling. The free electrons' damping isn't calculated, but taken as 0.1 eV. The transitions between bands are smeared by 0.1 eV, and their lifetimes, which would smooth peaks and dips, are left out.", "A reflectance is a flat surface's at normal incidence, and the colour is that of its mirror reflection in daylight. They and ε are means over polarisations. The film is free-standing and has that mean ε, and the sunlight is AM1.5G. The sphere is far smaller than the wavelength, and a value for a range is a mean over photon energy. The dip is the lowest clear local minimum from 390 to 750 nm, and its place is only rough.", "r²SCAN misplaces the f levels of La, so the transitions from or to them are unreliable.", "The lowest plasmon is taken as the first energy at which ε₁ rises through zero with an ε₂ under 2, or under 5 if that zero is sharp. The strongest peak of energy loss can lie far higher. Over 8 eV ε₁ often grazes zero, so the plasmon can be many eV wide, and another zero could have counted. Its energy hasn't been tested against measurement."], "structure": {"cell": {"a": 4.688, "b": 17.806, "c": 9.528}, "sites": [["La", "4a", 0, 0, 0], ["La", "4c", 0, 0.2031, 0.25], ["Pt", "8f", 0, 0.3509, 0.5045], ["Sn", "4c", 0, 0.4161, 0.25], ["Sn", "4c", 0, 0.5741, 0.25], ["Sn", "8f", 0, 0.1982, 0.5927]], "relaxed_in": "r²SCAN", "starting_structure": "a calculated one from the Alexandria database"}, "values": {"unscreened_plasma_energy_of_free_electrons_eV": 3.44, "least_unscreened_plasma_energy_over_polarisations_eV": 2.69, "polarisation_of_plasmon_and_onset": "along a", "lowest_plasmon_eV": 13.33, "interband_onset_eV": null, "reflectance_percent": {"450 nm": 49, "550 nm": 49, "633 nm": 48, "650 nm": 49}, "permittivity_at_633_nm": {"ε1": 5.5, "ε2": 18}, "dip_in_reflectance": {"wavelength_nm": 580, "reflectance_percent": 47}, "interband_ε2": {"0.5 eV": 39, "0.75 eV": 22, "1 eV": 18, "1.25 eV": 20, "1.5 eV": 21, "2 eV": 17, "3 eV": 17, "5 eV": 9.1}, "colour_CIELAB": {"L*": 75, "a*": -2, "b*": -1, "C*": 2}, "sunlight_absorbed_by_an_opaque_piece_percent": 48, "daylight_through_a_10_nm_film_percent": 24, "width_of_hyperbolic_range_eV": 0.0, "absorption_of_a_small_sphere_in_water_um2_per_um3": {"400 to 700 nm": 13, "700 to 1350 nm": 5.8}, "mean_interband_ε2_from_800_to_2500_nm": 22}, "ground_state": {"method": "r²SCAN", "program": "dft", "energy_above_hull_meV_per_atom": 0, "magnetic_order": "none"}, "notes_on_the_results": {"notes": ["The free electrons' plasma energy is 3.44 eV (3.9 along a, 3.6 along b and 2.7 along c). The plasmon is given for light polarised along a, where the crystal conducts best. That polarisation's ε₁ first rises through zero at 1.13 eV, but with an ε₂ of 14 that is too damped to count as a plasmon. The lowest zero that is sharp, or has little loss, is the plasmon at 13.33 eV.", "For light polarised along a, the ε₂ of the transitions between bands is already over 1 at 0.3 eV, the lowest energy that is looked at, so no onset is given. A clear window, in which it stays under 1 just above the plasmon, is looked for only where the plasmon lies under 5 eV.", "At 633 nm, by axis, ε is 7.6 + 14i along a, −0.13 + 18i along b and 9.1 + 21i along c. Depending on the polarisation, it reflects 43% along a, 52% along b and 49% along c, a contrast of 9 points.", "The absorption of a small sphere of it in water has no strong, clear peak between 0.5 and 5 eV, but rises to 56 μm² per μm³ by 5 eV. The sphere's plasmon needs ε₁ near −3.5 and a small ε₂.", "From 2.89 eV to 3.69 eV, ε₁ is negative for one polarisation and positive for another, and that is the widest of several such stretches. But to count as hyperbolic it has to be larger in size than ε₂ in both, and no such range is 0.05 eV wide. Within that stretch it comes nearest at 3.01 eV, where ε is 2.3 + 16i along a, −0.33 + 14i along b and −2.8 + 20i along c."]}, "run_times": {"this_property": ["r²SCAN single point with independent-particle optics (16 atoms, 160 k-points, 80-point k-mesh for the optics, 294 bands, k·p interpolation between the k-points): 68 s on 16 vCPUs (AMD EPYC)."]}}